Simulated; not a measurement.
{"formula": "C10H7CuN7O", "space_group": "P-1", "property": "relaxed structure and formation energy", "method": {"name": "r²SCAN+rVV10", "program": "dft", "known_error": "On molecular and organic crystals with hydrogen in our tests, none with a Hubbard U, it put 14 formation energies 0.1 eV per atom below their measured enthalpies, and made volumes 5% too small, on average. Its competing phases and elements may have used any of our builds. Put on one zero, their energies agreed within 0.13 meV per atom in nine of ten, but about one magnetic run in fifty ended in another state."}, "notes": ["The hull is built from a list of measured and predicted phases of these elements, in the same method. Most of those were relaxed by a learned potential and then loosely by DFT, which in a few left the potential's cell as it was.", "In our tests the cohesive energies of 22 transition metals missed by 0.4 eV per atom on average, and a compound carries its elements' errors in proportion.", "The formation energy leaves out zero-point energy, which matters with so much hydrogen.", "The cohesive energy is relative to free atoms, and not to free molecules.", "An organic compound can lie far above the hull and still keep, since its bonds change only over high barriers.", "The groups are judged by their atoms' distances, and leave out bonds to metals.", "A label such as C1 counts that element's sites, in the structure's order.", "The formation energy is relative to fcc Cu, graphite, O₂ molecules, N₂ molecules and H₂ molecules.", "Our list of phases has no other structure of this formula, so none was compared.", "r²SCAN binds monovalent Cu in oxides too weakly against divalent Cu and the metal, by about 0.1 eV for each Cu atom in our test against measurement. So it makes Cu₂O unstable against CuO and Cu, though the real one is stable.", "Without a U, the gap in r²SCAN+rVV10 of a compound with moments on an open d shell can be several times too narrow.", "r²SCAN+rVV10 can choose the wrong magnetic order, or give one to a crystal that really has none."], "caution": "Some of these results are doubtful; see the notes after them.", "structure": {"cell": {"a": 7.018, "b": 7.302, "c": 11.305, "alpha": 80.91, "beta": 92.61, "gamma": 74.01}, "sites": [["Cu", "2i", 0.2305, 0.3959, 0.2305], ["C", "2i", 0.0579, 0.714, 0.5912], ["C", "2i", 0.0697, 0.2868, 0.9518], ["C", "2i", 0.2511, 0.646, 0.4386], ["C", "2i", 0.2028, 0.9816, 0.7542], ["C", "2i", 0.2072, 0.1534, 0.6833], ["C", "2i", 0.2727, -0.004, 0.0557], ["C", "2i", 0.3705, 0.8235, 0.7686], ["C", "2i", 0.3789, 0.6278, 0.8352], ["C", "2i", 0.3778, 0.1625, 0.6283], ["C", "2i", 0.4576, -0.0013, 0.3494], ["O", "2i", 0.4197, 0.466, 0.1177], ["N", "2i", 0.0167, 0.5925, 0.128], ["N", "2i", 0.0565, 0.3018, 0.3388], ["N", "2i", 0.1562, 0.1698, 0.0482], ["N", "2i", 0.1862, 0.7484, 0.5199], ["N", "2i", 0.3188, 0.5655, 0.3619], ["N", "2i", 0.3795, 0.8384, 0.0762], ["N", "2i", 0.4617, 0.1637, 0.2804], ["H", "2i", 0.0717, 0.9681, 0.7979], ["H", "2i", 0.0794, 0.2798, 0.6733], ["H", "2i", 0.2811, 0.6368, 0.9078], ["H", "2i", 0.3184, 0.9989, 0.3869], ["H", "2i", 0.3316, 0.5436, 0.7734], ["H", "2i", 0.4014, 0.6107, 0.1023], ["H", "2i", 0.3864, 0.2926, 0.5708]], "relaxed_in": "r²SCAN+rVV10", "before_relaxation": {"source": "a measured one from the Crystallography Open Database", "space_group": "P-1", "cell": {"a": 7.394, "b": 7.5, "c": 11.509, "alpha": 78.64, "beta": 89.66, "gamma": 72.76}, "sites": [["Cu", "2i", 0.2202, 0.3962, 0.2256], ["C", "2i", 0.0605, 0.7129, 0.5975], ["C", "2i", 0.0709, 0.295, 0.9554], ["C", "2i", 0.2272, 0.644, 0.4383], ["C", "2i", 0.231, 0.9713, 0.749], ["C", "2i", 0.2377, 0.1431, 0.6828], ["C", "2i", 0.2604, 0.0098, 0.0569], ["C", "2i", 0.3921, 0.8172, 0.7661], ["C", "2i", 0.3966, 0.6223, 0.8317], ["C", "2i", 0.4031, 0.1563, 0.6342], ["C", "2i", 0.4392, 0.0009, 0.3434], ["O", "2i", 0.4124, 0.4764, 0.1243], ["N", "2i", 0.0188, 0.5959, 0.1228], ["N", "2i", 0.0437, 0.3007, 0.3304], ["N", "2i", 0.1668, 0.1885, 0.051], ["N", "2i", 0.1846, 0.7423, 0.5214], ["N", "2i", 0.2737, 0.5671, 0.362], ["N", "2i", 0.3486, 0.8528, 0.0741], ["N", "2i", 0.4443, 0.1679, 0.2787], ["H", "2i", 0.1188, 0.9595, 0.7818], ["H", "2i", 0.1305, 0.2492, 0.6713], ["H", "2i", 0.3129, 0.6318, 0.8969], ["H", "2i", 0.3253, 0.9909, 0.3743], ["H", "2i", 0.3551, 0.5543, 0.7789], ["H", "2i", 0.395, 0.5955, 0.11], ["H", "2i", 0.4089, 0.2699, 0.5868]]}}, "values": {"formation_energy_eV_per_atom": 0.066, "energy_above_hull_meV_per_atom": 313, "cohesive_energy_eV_per_atom": 5.09, "band_gap_eV": 1.75, "gap_is_direct": true, "least_direct_gap_eV": 1.75, "density_g_per_cm3": 1.85, "volume_Å3_per_atom": 10.53, "magnetic_order": "antiferromagnetic", "kind_of_order_is_decided_in_this_method": false, "net_moment_μB_per_formula_unit": 0.0, "covalent_groups_of_non_metals_per_formula_unit": {"C2N3": 2, "C6H7NO": 1}, "dimensions_of_bonding": 0, "is_polar": false, "nearest_neighbours_Å": {"O–H": 1.01, "C–H": 1.08, "C–N": 1.17, "Cu–N": 1.94}, "neighbours": {"Cu": "4 N (3 at 1.94 to 1.98 and 1 at 2.25 Å) and 1 O at 1.99 Å [CuN₄O square pyramid]", "C1, C2, C3 and C6": "2 N at 1.17 to 1.30 Å (172 to 174° apart)", "C4, C5 and C9": "1 H at 1.08 Å and 2 C at 1.38 to 1.39 Å (C–C–C 119°)", "C7": "1 N at 1.34 Å and 2 C at 1.39 and 1.49 Å", "C8": "2 H at 1.09 and 1.10 Å (108° apart), 1 O at 1.43 Å and 1 C at 1.49 Å (O–C–C 108°)", "C10": "1 H at 1.08 Å, 1 N at 1.34 Å and 1 C at 1.38 Å (N–C–C 122°)", "O": "1 H at 1.01 Å, 1 C at 1.43 Å and 1 Cu at 1.99 Å (C–O–Cu 111°)", "N1 and N2": "1 C at 1.17 Å and 1 Cu at 1.94 to 1.95 Å (C–N–Cu 162 to 165°)", "N3 and N4": "2 C at 1.28 to 1.30 Å (124 to 127° apart)", "N5": "1 C at 1.17 Å and 1 Cu at 2.25 Å (C–N–Cu 139°)", "N6": "1 C at 1.17 Å", "N7": "2 C at 1.34 Å (120° apart) and 1 Cu at 1.98 Å", "H1, H2, H3, H4, H5 and H7": "1 C at 1.08 to 1.10 Å", "H6": "1 O at 1.01 Å, facing 1 N at 1.60 Å (O–H···N 178°)"}, "lowest_mixture_of_other_formulas": [{"formula": "C3H6N6", "space_group": "P2_1/c", "share_of_atoms": 0.385, "formation_energy_eV_per_atom": -0.23}, {"formula": "C", "share_of_atoms": 0.288}, {"formula": "NH4CH2O2N", "space_group": "Ibam", "share_of_atoms": 0.211, "formation_energy_eV_per_atom": -0.731, "structure_is_from": "the Materials Project"}, {"formula": "N2", "space_group": "P4_2/mnm", "share_of_atoms": 0.077, "formation_energy_eV_per_atom": -0.047, "structure_is_from": "the Materials Project"}, {"formula": "Cu", "share_of_atoms": 0.038}], "energy_above_that_mixture_meV_per_atom": 313}, "measured": ["Measured at an unlisted temperature: a = 7.394 Å, b = 7.500 Å, c = 11.509 Å, α = 78.64°, β = 89.66° and γ = 72.76° (Zhang et al., Inorganic chemistry, 2016; COD 4347133). The relaxed volume is 8.2% smaller. In the measured cell, the relaxed fractional coordinates put the farthest atom 0.39 Å from its measured place."], "notes_on_the_results": {"notes": ["DFT reaches this structure both by itself and after a learned potential has taken the relaxation's first steps. No distortion of lower symmetry was looked for, except any that an order of spins or orbitals brings, so the crystal may be unstable against one.", "The lowest orders that were compared lie within 1 meV per magnetic atom of each other, so in this method the crystal would order only below about 10 K, if at all, unless other pairs of spins couple more strongly.", "Its volume ends 8% smaller than in the measured structure from which it began. The calculation leaves out thermal and zero-point expansion.", "The strongest bonds, judged by their lengths, form separate Cu₂C₂₀O₂N₁₄H₁₄ groups, and the shortest contact between those is N–H at 1.60 Å. Between atoms other than H it is O–N at 2.62 Å.", "The magnetic order is undecided, since the lowest states are too close to rank with confidence.", "The gap depends on the order: in r²SCAN+rVV10 and on the same k-points, another state, with a net moment of 1.0 μB per formula unit, has a gap that is 0.10 eV narrower.", "The band gap is direct, at the zone-boundary point k = (0.5, 0, −0.5). The conduction bands are as low at the zone-boundary point k = (0, 0.5, 0), to within 0.01 eV. Here k is in the reciprocal axes of the conventional cell."]}, "run_times": {"relaxation_and_ground_state": ["The learned potential PET-MAD, first guess at the structure, which DFT may not use (52 atoms): 47 s on 4 vCPUs (AMD EPYC).", "r²SCAN+rVV10 single point, 25 runs: from 6 s (52 atoms, 18 k-points, light settings) to 30 s (52 atoms, 18 k-points, spin-polarised) on 16 vCPUs, summing to 6.0 min.", "r²SCAN+rVV10 relaxation, 6 runs (52 atoms, spin-polarised): from 15 s (18 k-points, 2 steps) to 85 s (80 k-points, 2 steps) on 16 vCPUs (AMD EPYC), summing to 4.9 min.", "r²SCAN+rVV10 single point with band energies, 2 runs (52 atoms, 80 k-points, spin-polarised): 2.1 min (bands at 46 k-points) and 2.8 min (bands at 110 k-points) on 16 vCPUs (AMD EPYC).", "Together these used 4.3 vCPU-hours."]}}